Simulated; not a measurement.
{"formula": "Sr6Sb3P", "space_group": "P2_1/c", "property": "band gap under pressure", "method": {"name": "r²SCAN+rVV10, from cells of slightly less and more volume with the shape and atoms relaxed, at 0 K", "program": "dft", "known_error": "In our tests of r²SCAN on nine mostly stiff crystals without moments, the gap's dE/d ln V was on average 1.0 eV from the measured one and its dE/dP 7 meV per GPa, though a soft crystal's error per GPa can be many times that."}, "notes": ["The slopes leave out spin–orbit coupling, which can change them.", "The remaining notes are on the crystal's structure and ground state.", "The gap in r²SCAN+rVV10 is typically 20 to 30% too narrow, by our tests."], "structure": {"cell": {"a": 7.975, "b": 8.538, "c": 13.829, "beta": 124.91}, "sites": [["Sr", "4e", 0.1312, 0.1809, 0.4355], ["Sr", "4e", 0.251, 0.6999, 0.4278], ["Sr", "4e", 0.3995, 0.0687, 0.2595], ["Sb", "2a", 0, 0, 0], ["Sb", "4e", 0.2227, 0.0772, 0.7478], ["P", "2d", 0.5, 0, 0.5]], "relaxed_in": "r²SCAN+rVV10", "starting_structure": "a calculated one from the Alexandria database"}, "values": {"gap_slope_with_pressure_meV_per_GPa": 33.4, "gap_slope_with_log_volume_eV": -1.03, "least_direct_gap_slope_with_log_volume_eV": -1.03, "hydrostatic_bulk_modulus_GPa": 30.8}, "ground_state": {"method": "r²SCAN+rVV10", "program": "dft", "energy_above_hull_meV_per_atom": 54, "band_gap_eV": 1.23, "band_gap_with_spin_orbit_eV": 1.17, "magnetic_order": "none"}, "notes_on_the_results": {"notes": ["With 2% less and more volume (steps of 0.02 in ln V), and the shape and atoms relaxed, the pressure changes by +0.64 and −0.59 GPa, which is a bulk modulus of 30.8 GPa. Each 1% of volume changes a by 0.35%, b by 0.16% and c by 0.47%, and the angles too.", "The r²SCAN+rVV10 gap changes by +18 meV when squeezed and by −23 meV when stretched, so dE/d ln V is −1.03 eV and dE/dP is 33.4 meV per GPa.", "The gap stays direct, so the least direct gap has nearly the same slope."]}, "run_times": {"this_property": ["r²SCAN+rVV10 relaxation in a fixed cell, 9 runs (20 atoms, 60 k-points): from 15 s (1 step) to 60 s (4 steps) on 16 vCPUs, summing to 4.5 min.", "r²SCAN+rVV10 single point with band energies, 3 runs (20 atoms, bands at 21 k-points): from 9 s (12 k-points) to 11 s (18 k-points) on 16 vCPUs (AMD EPYC), summing to 30 s.", "Together these used 80 vCPU-minutes."]}}